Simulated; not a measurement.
{"formula": "Ag2CdGeSe4", "space_group": "I-42m", "property": "self-trapping of a carrier as a small polaron", "of": {"carrier": "electron"}, "method": {"name": "r²SCAN+rVV10 supercell at one k-point, searched from several distortions in PBEsol, with the carrier's self-interaction avoided by taking its energy from an orbital of the distorted, neutral cell and its forces from a run with a twentieth of it, and corrected for the cell's size", "program": "VASP 6.6.1, with our DFT code for the permittivities, and pydefect 0.10.1 for the correction", "known_error": "In 34 cases in oxides and halides, of which only three were free holes, it agreed with measurement on whether a carrier traps itself."}, "notes": ["A starting distortion around a single atom was calculated for Ge and Ag, and for no other element.", "The remaining notes are on the crystal's structure and ground state.", "r²SCAN+rVV10 puts Cu's and Ag's filled d levels too high, so such a compound's gap is typically 0.6 to 1.1 eV too narrow, and can close."], "values": {"trapping_energy_eV": 0.0}, "structure": {"cell": {"a": 5.856, "c": 12.126}, "sites": [["Ag", "4d", 0, 0.5, 0.25], ["Cd", "2a", 0, 0, 0], ["Ge", "2b", 0, 0, 0.5], ["Se", "8i", 0.2286, 0.2286, 0.3812]], "relaxed_in": "r²SCAN+rVV10", "starting_structure": "a calculated one, made by putting other elements into a structure from the Materials Project or the Crystallography Open Database and relaxing it with the learned potential PET-OMat"}, "ground_state": {"method": "r²SCAN+rVV10", "program": "our DFT code", "energy_above_hull_meV_per_atom": 21, "magnetic_order": "none"}, "notes_on_the_results": {"notes": ["The supercell has 48 atoms, and its images lie 11.1 Å apart. In that cell, at one mean-value k-point, away from Γ, VASP relaxed two starting distortions with PBEsol, in which none bound the electron, and then the likeliest of them with r²SCAN+rVV10. In r²SCAN+rVV10, at that k-point, the undistorted cell's lowest empty orbital is 51% on Se, 26% on Ge, 12% on Ag and 11% on Cd, counting only what lies within spheres about the atoms, which would miss much of it if it is s-like.", "No self-trapped electron was found. Held on and around one Ge (one with 4 Se neighbours), it costs 0.94 eV more than a free electron at the conduction-band bottom, and is on the verge of spreading out. So the trapping energy is given as 0. A large polaron, wider than the cell, isn't ruled out."]}, "run_times": {"this_property": ["Our DFT code, r²SCAN single point, 2 runs (8 atoms): 10 s (75 k-points) and 18 s (200 k-points) on 4 vCPUs (AMD EPYC).", "Our DFT code, r²SCAN single point with band energies, 2 runs (8 atoms, 147 k-points): 12 s (bands at 3 k-points) and 26 s (bands at 70 k-points) on 4 vCPUs (AMD EPYC).", "Our DFT code, r²SCAN DFPT permittivity and Born charges with their ground state (8 atoms, 75 k-points): 15 min on 4 vCPUs (AMD EPYC).", "Our DFT code, r²SCAN DFPT Γ-point phonons with their ground state (8 atoms, 75 k-points): 15 min on 16 vCPUs (AMD EPYC).", "pydefect, finite-size charge corrections, 2 runs: 3 s each on 4 vCPUs (AMD EPYC)."]}}